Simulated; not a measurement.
{"formula": "DyAl3", "space_group": "R-3m", "property": "optical response and colour of a metal", "method": {"name": "r²SCAN", "program": "our DFT code", "known_error": "In our tests on 21 metals, its reflectance near 633 nm missed the measured one by 4 percentage points in the median, but by 19 to 28 in copper, TiN and AuAl₂, and in an earlier test by 38 in VN."}, "notes": ["The spectrum is that of independent particles, without local fields or spin–orbit coupling. The free electrons' damping isn't calculated, but taken as 0.1 eV. The transitions between bands are smeared by 0.1 eV, and their lifetimes, which would smooth peaks and dips, are left out.", "A reflectance is a flat surface's at normal incidence, and the colour is that of its mirror reflection in daylight. They and ε are means over polarisations. The film is free-standing and has that mean ε, and the sunlight is AM1.5G. The sphere is far smaller than the wavelength, and a value for a range is a mean over photon energy.", "The 4f electrons of Dy are held in the core, so every transition from or to them is missing.", "The lowest plasmon is taken as the first energy at which ε₁ rises through zero with an ε₂ under 2, or under 5 if that zero is sharp. The strongest peak of energy loss can lie far higher. Over 8 eV ε₁ often grazes zero, so the plasmon can be many eV wide, and another zero could have counted. Its energy hasn't been tested against measurement.", "The remaining notes are on the crystal's structure and ground state.", "Dy is calculated as trivalent, with its 4f electrons held in the core, so their moment and levels are left out. Its PAW file is pslibrary's, regenerated with an added f projector that was set by agreement with VASP."], "caution": "The crystal's structure or ground state is in some doubt; see the notes after the results.", "structure": {"cell": {"a": 6.075, "c": 35.751}, "sites": [["Dy", "3a", 0, 0, 0], ["Dy", "6c", 0, 0, 0.1309], ["Dy", "6c", 0, 0, 0.4001], ["Al", "9e", 0.5, 0, 0], ["Al", "18h", 0.1488, 0.8512, 0.7328], ["Al", "18h", 0.1635, 0.8365, 0.1998]], "relaxed_in": "r²SCAN", "starting_structure": "a calculated one from the Materials Project"}, "values": {"unscreened_plasma_energy_of_free_electrons_eV": 3.96, "least_unscreened_plasma_energy_over_polarisations_eV": 3.85, "polarisation_of_plasmon_and_onset": "none, as they are those of the mean ε", "lowest_plasmon_eV": 15.06, "interband_onset_eV": null, "reflectance_percent": {"450 nm": 60, "550 nm": 60, "633 nm": 61, "650 nm": 61}, "permittivity_at_633_nm": {"ε1": 0.3, "ε2": 32}, "interband_ε2": {"0.5 eV": 67, "0.75 eV": 46, "1 eV": 39, "1.25 eV": 32, "1.5 eV": 31, "2 eV": 32, "3 eV": 22, "5 eV": 7.8}, "colour_CIELAB": {"L*": 82, "a*": 1, "b*": 0, "C*": 1}, "sunlight_absorbed_by_an_opaque_piece_percent": 38, "daylight_through_a_10_nm_film_percent": 15, "width_of_hyperbolic_range_eV": 0.0, "absorption_of_a_small_sphere_in_water_um2_per_um3": {"400 to 700 nm": 10, "700 to 1350 nm": 4.1}, "mean_interband_ε2_from_800_to_2500_nm": 41}, "ground_state": {"method": "r²SCAN", "program": "our DFT code", "energy_above_hull_meV_per_atom": 8, "magnetic_order_without_4f_moments": "none"}, "notes_on_the_results": {"notes": ["The free electrons' plasma energy is 3.96 eV (3.9 across c and 4.2 along c). The mean ε₁ first rises through zero at 1.20 eV, but with an ε₂ of 34 that is too damped to count as a plasmon. The lowest zero that is sharp, or has little loss, is the plasmon at 15.06 eV.", "The mean ε₂ of the transitions between bands is already over 1 at 0.3 eV, the lowest energy that is looked at, so no onset is given. A clear window, in which it stays under 1 just above the plasmon, is looked for only where the plasmon lies under 5 eV.", "At 633 nm, by axis, ε is 1.2 + 34i across c and −1.6 + 29i along c.", "The absorption of a small sphere of it in water has no strong, clear peak between 0.5 and 5 eV, but rises to 61 μm² per μm³ by 5 eV. The sphere's plasmon needs ε₁ near −3.5 and a small ε₂.", "From 0.67 eV to 1.30 eV, ε₁ is negative for one polarisation and positive for another, and that is the widest of several such stretches. But to count as hyperbolic it has to be larger in size than ε₂ in both, and no such range is 0.05 eV wide. Within that stretch it comes nearest at 0.76 eV, where ε is 6.8 + 52i across c and −31 + 42i along c.", "The remaining notes are on the crystal's structure and ground state.", "The crystal lies 8 meV per atom above another structure of this formula, one from the Materials Project in space group P6_3/mmc."]}, "run_times": {"this_property": ["Our DFT code, r²SCAN single point with independent-particle optics (20 atoms, 196 k-points, 187 bands, k·p interpolation between the k-points): 50 s on 16 vCPUs (AMD EPYC)."]}}